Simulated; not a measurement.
{"formula": "SrAg2SnSe4", "space_group": "I222", "property": "piezoelectric response", "method": {"name": "r²SCAN+rVV10, from the Berry phases and stresses of strained cells, the Born charges and the vibrations at Γ, at 0 K, with the response to a field in r²SCAN", "program": "dft", "known_error": "In our tests of r²SCAN on three crystals like wurtzite, d₃₃ was 2 to 20% from the measured one, and a soft crystal's coefficients, or those whose electrons' and atoms' parts largely cancel, can be much further off."}, "notes": ["The coefficients are the independent ones of one domain, in Voigt's notation, with x along a and y in the plane of a and b. e is for a held strain, and d for a free crystal. Both change sign in the inverted crystal.", "The values leave out spin–orbit coupling.", "The remaining notes are on the crystal's structure and ground state.", "r²SCAN+rVV10 puts Cu's and Ag's filled d levels too high, so such a compound's gap is typically 0.6 to 1.1 eV too narrow, and can close."], "caution": "Some of these results are doubtful; see the notes after them.", "structure": {"cell": {"a": 7.175, "b": 7.374, "c": 8.004}, "sites": [["Ag", "4i", 0, 0, 0.316], ["Sr", "2b", 0.5, 0, 0], ["Sn", "2d", 0, 0.5, 0], ["Se", "8k", 0.2046, 0.2999, 0.1806]], "relaxed_in": "r²SCAN+rVV10", "starting_structure": "a calculated one, made by putting other elements into a structure from the Materials Project or the Crystallography Open Database and relaxing it with the learned potential PET-OMat"}, "values": {"largest_longitudinal_e_C_per_m2": 0.05, "largest_longitudinal_d_pC_per_N": 1.5, "largest_shear_d_pC_per_N": 9.8, "size_of_hydrostatic_d_pC_per_N": 0.0, "largest_longitudinal_g_mV_m_per_N": 11.7, "largest_thickness_coupling_k2_percent": 0.0, "largest_shear_thickness_coupling_k2_percent": 0.3, "largest_clamped_film_e31f_C_per_m2": 0.16, "largest_harvesting_figure_GPa": 0.23, "e_C_per_m2": {"e14": 0.04, "e25": -0.01, "e36": -0.15}, "d_pC_per_N": {"d14": 2.6, "d25": -0.7, "d36": -9.8}, "elastic_constants_GPa": {"C11": 92.2, "C12": 38.9, "C13": 30.9, "C22": 46.2, "C23": 28.3, "C33": 49.1, "C44": 13.5, "C55": 15.1, "C66": 15.7}}, "ground_state": {"method": "r²SCAN+rVV10", "program": "dft", "energy_above_hull_meV_per_atom": 10, "magnetic_order": "none"}, "notes_on_the_results": {"notes": ["The longitudinal e is largest in size along (x, y, z) = (0.58, 0.58, 0.58), at −0.05 C/m². Of that, +0.25 comes from the electrons with the atoms held, and −0.30 from the atoms' shifts.", "A plate's most nearly longitudinal thickness vibration has a coupling k² of under 0.1%, however the plate is cut. A shear thickness vibration's k² is up to 0.3%, with the normal along (x, y, z) = (0.00, 0.67, 0.74). Its motion is along (x, y, z) = (1.00, 0.00, 0.00), with an e of 0.08 C/m² in size and a stiffness at zero field of 15.4 GPa. The static permittivity along that normal is 14.0.", "In a film that its substrate holds in the plane, the transverse coefficient e₃₁,f, which is the charge on its faces for a stretch in the plane, is up to 0.16 C/m² in size, with the film's normal along (x, y, z) = (0.28, 0.28, 0.92). With that normal, e₃₁,f is +0.16 C/m² for a stretch along (x, y, z) = (0.74, −0.67, −0.02), against −0.11 for one across that. Of the +0.16, −0.18 comes from the electrons with the atoms held, and +0.34 from the atoms' shifts, to which the vibration at 238 cm⁻¹ (58% Se and 42% Sn, by kinetic energy) gives +0.24. The harvesting figure e₃₁,f²/ε is up to 0.23 GPa, with the normal along (x, y, z) = (0.16, 0.16, 0.97), where the film's relative permittivity is 12.0.", "In size, the largest longitudinal d is 1.5 pC/N, along (x, y, z) = (0.58, 0.58, 0.58). The largest voltage coefficient g of a plate with electrodes on its faces, which is d over the free crystal's permittivity, both along its normal, is 11.7 mV m/N, along (x, y, z) = (0.56, 0.56, 0.61). The largest shear coefficient of any cut is 9.8 pC/N in size, with the field along c, and the shear in the plane normal to the field. The crystal isn't polar, so an equal pressure on all sides gives no polarisation.", "The electrons' and the atoms' parts largely cancel, so e and the figures that follow from it are rough."]}, "run_times": {"this_property": ["r²SCAN+rVV10 finite-difference Γ-point phonons with their ground state (8 atoms, 192 k-points): 1.7 min on 16 vCPUs (AMD EPYC).", "r²SCAN DFPT permittivity and Born charges with their ground state (8 atoms, 192 k-points, further k-points of its own for the field's response): 67 s on 16 vCPUs (AMD EPYC).", "r²SCAN+rVV10 single point with Berry-phase polarisation (8 atoms, 7×7×7 k-mesh): 31 s on 4 vCPUs (AMD EPYC).", "r²SCAN+rVV10 single point with Berry-phase polarisation, 6 runs (8 atoms, 7×7×7 k-mesh): 17 to 22 s each on 16 vCPUs, summing to 2.0 min.", "Together these used 78 vCPU-minutes."]}}